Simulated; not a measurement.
{"formula": "GeV2Br6", "space_group": "C2/m", "property": "refractive index and optical absorption", "method": {"name": "r²SCAN+U+rVV10 by independent particles, moved to HSE06's gap, without excitons, local fields, phonons or spin–orbit coupling", "program": "dft", "known_error": "We have no test on magnets, and in our tests on 54 other crystals with direct gaps over 1.2 eV, it missed the refractive index measured below the gap by 3% on average."}, "notes": ["In a magnet one shift for all transitions is crude, and those within an ion's own shell, which colour many such crystals, are missing. Its magnetic order, with its orbitals, has less symmetry than the given structure, and so adds to any difference between polarisations. Domains, or warmth, would average that part out. Local fields would lower the index and the absorption most for light polarised perpendicular to its layers. In our tests on four layered semiconductors, that index less the one within the layers was 0.2 to 0.6 too high, so a large birefringence may be half the real one, and a small one many times too small or of the wrong sign.", "The onsets share the error of HSE06's gap. In our tests on 44 magnetic insulators of 3d metals, HSE06 missed the measured gap, mostly an edge of absorption, by 0.7 eV on average, and was usually too wide.", "The remaining notes are on the crystal's structure and ground state.", "In our tests on five chlorides and bromides, the gap in r²SCAN with a U was up to 1.5 eV too narrow.", "r²SCAN+U+rVV10 can choose the wrong magnetic order, or give one to a crystal that really has none."], "caution": "The crystal's structure or ground state is in some doubt; see the notes after the results.", "structure": {"cell": {"a": 14.266, "b": 3.829, "c": 9.15, "beta": 104.4}, "sites": [["Ge", "2a", 0, 0, 0], ["V", "4i", 0.3311, 0, 0.6629], ["Br", "4i", 0.0362, 0, 0.3147], ["Br", "4i", 0.3018, 0, 0.3653], ["Br", "4i", 0.3542, 0, 0.9605]], "relaxed_in": "r²SCAN+U+rVV10 (U = 1 eV on V)", "starting_structure": "a calculated one from the Alexandria database"}, "values": {"refractive_index_at_long_wavelengths": 2.14, "electronic_permittivity": 4.6, "refractive_index_at_589_nm": 2.23, "refractive_index_at_589_nm_by_polarisation": {"at 36° from a": 2.17, "along b": 2.26, "at 50° from c": 2.27}, "birefringence_at_long_wavelengths": 0.091, "birefringence_at_589_nm": 0.105, "abbe_number": 17, "onset_of_direct_absorption_at_1_per_μm_eV": 3.42, "onset_above_band_gap_eV": 0.1, "onset_of_direct_absorption_at_10_per_μm_eV": 3.84, "direct_absorption_at_589_nm_per_μm": 0, "efficiency_of_an_ideal_solar_cell_0.5_μm_thick_by_direct_absorption_percent": 1.6}, "ground_state": {"method": "r²SCAN+U+rVV10", "program": "dft", "energy_above_hull_meV_per_atom": 13, "magnetic_order": "antiferromagnetic"}, "notes_on_the_results": {"notes": ["Every transition is moved up by 0.65 eV, which makes the least direct gap 3.36 eV, as in HSE06. The band gap in HSE06 is 3.32 eV, and without phonons nothing is absorbed between the two.", "The transition across r²SCAN+U+rVV10's least direct gap is weak: its Kane energy 2|p|²/m is 0.23 eV, as a mean over polarisations. The first transition at that point whose mean Kane energy is 1 eV or more lies 1.70 eV higher.", "Some polarisation reaches 1 per μm at 3.37 eV, and at 3.51 eV all of them do, a spread of 0.14 eV. The first polarisation lies at 10° from a and the last at 29° from c, 79° apart.", "Up to 10 eV, the mean ε₂, smoothed by 0.1 eV, has a peak of 7.5 at 6.2 eV.", "The remaining notes are on the crystal's structure and ground state.", "In its magnetic order, a distortion strains the crystal by up to 0.3% and shifts atoms by up to 0.02 Å, which is averaged out in the structure that is given."]}, "run_times": {"this_property": ["HSE06 single point with band energies (18 atoms, 18 k-points, bands at 9 k-points, spin-polarised): 67 s on 16 vCPUs (Intel Xeon).", "r²SCAN+U+rVV10 single point with independent-particle optics (18 atoms, 96 k-points, 189 bands, k·p interpolation between the k-points, spin-polarised): 2.6 min on 16 vCPUs (Intel Xeon).", "r²SCAN+U+rVV10 single point with independent-particle optics (18 atoms, 96 k-points, 1 k-point for the optics, 58 empty bands, spin-polarised): 73 s on 16 vCPUs (Intel Xeon).", "Together these used 79 vCPU-minutes."]}}